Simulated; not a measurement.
{"film": "silicon-rich hydrogenated amorphous silicon nitride (SiN:H) with 13% H", "guest": "Sn", "charge": "0", "method": "Plane-wave PAW DFT in our DFT code, at Γ, in fixed periodic cells with one added atom of the guest. Many starts were proposed by a learned potential, and r²SCAN found every structure here, with a cutoff of 330 eV, coarse grids and a held total spin. Energies are single points at those structures, with a free spin and the program's search for lower electronic states, in r²SCAN, r²SCAN+rVV10 and PBEsol at 570 eV, and in HSE06 and DD-PBE0 at 510 eV. (The cutoffs are smooth, and the program's warnings quote their upper ends, 10% higher.) Another method may prefer another site, spin or path than r²SCAN's. DD-PBE0 is PBE0 with 1/ε∞ of exact exchange, here 0.25. A full shell with a wide gap was tested for a magnetic state only in r²SCAN. There is no spin–orbit coupling, and no thermal or zero-point term. A cell's highest filled and lowest empty Kohn–Sham levels are given where they lie at the guest, shifted for its images, which can put them outside the gap.", "cells": "The film is modelled by 5 periodic cells, with no surface, which were chosen from 12 for a low energy and a wide gap. Each was built from chosen groups, with no dangling bond, by Wooten, Winer and Weaire's bond switching on our own rough springs, at a chosen 2.6 g/cm³, so its chemistry is assumed, and a deposited film has more defects. The learned potential PET-MAD-S 1.6 then relaxed each, with or without a brief anneal, and kept whichever of 50 or more local disturbances lowered it, and r²SCAN+rVV10 relaxed it to zero stress. This record uses 2 of them.", "check_against_measurements": "This film and charge haven't been checked. In the method's main check, which it missed, singly charged ions' barriers in SiO₂ and As₂Se₃ were about a quarter too low. Six looser comparisons were from 56% too low to 31% too high, and four disputed or doubtful measurements were missed by factors of 2 to 9.", "known_errors": "Cells' barriers scatter by a median 21% of their mean. A missed chain leaves a barrier too high, and a missed site too low. Searched twice as hard from another seed, 11 barriers under 2.8 eV moved by a mean of 7% (37% at worst). Higher ones are usually too high: 11 moved by a mean of 12% (39% at worst), mostly downwards. The RPA, at r²SCAN's structures, differed from 113 full shells' barriers by a mean of 4%, and VASP's r²SCAN from 14 barriers by 1%. In cells four times as large, 9 barriers at charge +1 moved by a mean of 1.4%, and 3 other saddles weren't found again. Real films have rarer and deeper traps, and other defects, than a few small cells do.", "film_alone": {"atoms_in_a_cell": {"Si": 52, "N": 56, "H": 16}, "density_g_per_cm3": 2.63, "r²SCAN_permittivity_at_Γ_as_a_median_of_three_cells": {"static": 7.06, "optical": 4.07}, "gap_at_Γ_eV": {"r²SCAN": 2.62, "r²SCAN+rVV10": 2.59, "PBEsol": 2.21, "HSE06": 3.29, "DD-PBE0": 4.03}, "flaws_summed_over_these_cells": {"Si with 3 bonds": 2}}, "definitions": "A cell's barrier is the highest top on the lowest chain of hops found that takes the guest from its lowest site to a site at least 10 Å away, and counts from the lowest site. The search, in r²SCAN, pulled the guest from the low sites in many directions, ran elastic bands between some of them, converged the saddles that mattered, and relaxed to both sides of each. The other methods were run only at the first site and r²SCAN's one or two highest tops, so they can miss their own highest. It's that atom's own barrier, with no field and no other defect. The charge is the whole cell's, and the barrier has no correction for its images. The film's strain energy is that of its atoms as they stand, with the guest taken away, over the untouched film. Its lasting change compares the last site with the first, each emptied and relaxed. Two of the film's atoms count as bonded up to 0.33 Å over their covalent radii's sum, unless both are Si, Ge, B or P and they share two or more N, O or C neighbours. A bond is listed as broken or made only if their distance also changes by over 0.5 Å, and a metal's contacts with metals, Si or Ge aren't listed.", "this_charge's_mean_energy_over_the_stablest_at_mid-gap_eV": {"r²SCAN": 0.0, "HSE06": 0.0}, "mean_barrier_eV": {"r²SCAN": 4.78, "r²SCAN+rVV10": 4.76, "PBEsol": 4.09, "HSE06": 4.64, "DD-PBE0": 4.67}, "methods_spread_percent_of_r²SCAN's": 14, "methods_agree_on_the_cells'_order": true, "rates": {"about": "log₁₀ of the rate a second of such a move, from each method's mean barrier, with an assumed prefactor of 10¹³ a second, no field, and the film and the charge unchanged. An error of 0.2 eV is 1.5 powers of ten at 400 °C.", "100 °C": {"r²SCAN": -51.6, "r²SCAN+rVV10": -51.3, "PBEsol": -42.2, "HSE06": -49.7, "DD-PBE0": -50.1, "r²SCAN's_slowest_and_fastest_cells": [-56.3, -46.7]}, "400 °C": {"r²SCAN": -22.8, "r²SCAN+rVV10": -22.6, "PBEsol": -17.6, "HSE06": -21.7, "DD-PBE0": -22.0, "r²SCAN's_slowest_and_fastest_cells": [-25.4, -20.1]}}, "by_cell": {"cell 1": {"search": "8 paths that a learned potential proposed, 265 pulls (76 of them drawing together atoms of the film that had lost a bond) and 5 bands met 170 sites and 31 converged saddles, in 12,269 force calls, of which the last 7,372 gained little or nothing.", "barrier_eV": {"r²SCAN": 5.13, "r²SCAN+rVV10": 5.1, "PBEsol": 4.45, "HSE06": 5.1, "DD-PBE0": 5.13}, "r²SCAN": {"lowest_site": {"film's_bonds_changed": {"broken": {"Si–Si": 1, "Si–N": 1}, "made": {"Si–N": 1}}, "neighbours_Å": "N 2.42, Si 2.65, Si 2.91", "cell's_moment_μB": 0, "film's_strain_energy_eV": 2.0, "atoms_within_3.6_Å_of_the_guest_xyz": "N -0.27 1.53 -1.86; H 0.61 -1.35 1.93; Si -1.57 -1.82 -1.13; Si -2.77 0.57 0.70; N -0.14 2.93 0.66; H 1.41 -0.25 -2.73; Si -1.91 0.87 -2.46; Si 1.22 1.21 -2.78; Si -0.20 3.13 -1.04; N -2.61 -0.72 -2.03; N -2.23 -2.56 0.37; Si 1.30 -0.78 3.11; Si -2.69 -1.44 1.67; N -2.37 1.63 2.05"}, "highest_top": {"distance_from_the_lowest_site_Å": 11.7, "film's_bonds_changed_since_then": {"broken": {"Si–Si": 2}, "made": {"Si–N": 1}}, "neighbours_Å": "N 2.34, Si 2.48, Si 2.54, Si 2.58", "cell's_moment_μB": 0, "lowest_empty_level": {"over_the_film's_valence_edge_eV": 1.86, "share_on_the_guest": 0.22}, "film's_strain_energy_eV": 7.51, "atoms_within_3.6_Å_of_the_guest_xyz": "N 1.19 0.40 -1.98; Si -0.34 1.32 -2.07; Si 0.81 2.10 1.19; Si -2.10 -1.37 -0.63; H -1.90 0.36 1.83; H -1.80 2.29 -0.10; N 1.03 -2.39 -1.38; Si 1.10 -1.23 -2.62; N -2.25 -2.02 0.91; Si -1.98 -1.04 2.33; H -1.46 2.25 1.92; Si 2.29 0.83 2.31; N -0.53 2.49 2.24; H 0.20 2.67 -2.14; N -3.28 -0.17 -1.00; N -0.50 -1.39 3.13; Si 2.85 1.11 -1.71; N -1.70 -2.55 -1.81"}, "hops": [{"top_eV": 3.46, "top_is": "the highest point of a pull or a band, as no saddle converged", "neighbours_at_the_top_Å": "H 2.11, Si 3.02", "next_site_eV": 0.78, "neighbours_there_Å": "H 2.09, Si 2.69", "guest_moves_Å": 2.2, "film's_largest_move_Å": 1.1, "lesser_sites_passed": 1}, {"top_eV": 3.4, "neighbours_at_the_top_Å": "H 2.15, N 2.31, N 2.59", "next_site_eV": 2.77, "neighbours_there_Å": "H 2.03, N 2.43, N 2.43", "guest_moves_Å": 6.5, "film's_largest_move_Å": 1.4, "lesser_sites_passed": 2}, {"top_eV": 3.16, "neighbours_at_the_top_Å": "H 2.08, N 2.52, N 2.70", "next_site_eV": 3.01, "neighbours_there_Å": "H 2.09, N 2.52, N 2.60, N 2.69, Si 2.91", "guest_moves_Å": 2.1, "film's_largest_move_Å": 0.4}, {"top_eV": 3.92, "neighbours_at_the_top_Å": "H 2.25, N 2.39, N 2.45, N 2.60", "next_site_eV": 3.6, "neighbours_there_Å": "N 2.21, N 2.26, Si 2.93, Si 3.09", "guest_moves_Å": 3.8, "film's_largest_move_Å": 0.9}, {"top_eV": 5.13, "neighbours_at_the_top_Å": "N 2.34, Si 2.48, Si 2.54, Si 2.58", "next_site_eV": 4.45, "neighbours_there_Å": "H 2.20, N 2.24, Si 2.52, Si 2.53, Si 2.62", "guest_moves_Å": 3.2, "film's_largest_move_Å": 2.9, "lesser_sites_passed": 1}], "film's_bonds_changed_at_the_end": {"broken": {"Si–Si": 2, "Si–H": 1}, "made": {"Si–H": 1, "Si–N": 1}}, "lasting_change_in_the_film_eV": 0.24}}, "cell 2": {"search": "9 paths that a learned potential proposed, 437 pulls (150 of them drawing together atoms of the film that had lost a bond) and 14 bands met 190 sites and 46 converged saddles, in 20,300 force calls, of which the last 7,751 gained little or nothing.", "barrier_eV": {"r²SCAN": 4.42, "r²SCAN+rVV10": 4.41, "PBEsol": 3.74, "HSE06": 4.18, "DD-PBE0": 4.2}, "r²SCAN": {"lowest_site": {"film's_bonds_changed": {"broken": {"N–H": 1}}, "neighbours_Å": "H 1.85, N 2.18, N 2.53", "cell's_moment_μB": 0, "film's_strain_energy_eV": 5.24, "atoms_within_3.6_Å_of_the_guest_xyz": "H -1.70 0.60 -0.43; N 0.06 0.64 2.08; N 0.89 2.36 0.24; H 1.01 -2.19 0.78; H 2.23 -0.26 -1.42; H -1.39 -2.10 0.88; H 1.84 2.19 -0.10; Si 0.69 2.22 1.96; H -0.92 1.90 -2.23; N -0.15 2.56 -2.20; N -1.92 -1.77 -2.36; Si -0.04 3.45 -0.76"}, "highest_top": {"distance_from_the_lowest_site_Å": 9.0, "film's_bonds_changed_since_then": {"broken": {"Si–N": 2}, "made": {"Si–N": 1, "N–H": 1}}, "neighbours_Å": "N 2.10, Si 2.44, N 2.48", "cell's_moment_μB": 0, "film's_strain_energy_eV": 5.04, "atoms_within_3.6_Å_of_the_guest_xyz": "N -0.71 -1.86 0.67; Si -0.62 0.79 2.23; H 1.91 -1.13 -1.04; N -2.05 1.16 0.78; N 1.31 2.35 0.33; N -1.70 0.94 -2.06; N 1.13 1.09 -2.47; Si 1.63 -0.59 -2.41; Si 0.70 -2.77 0.92; Si -2.18 1.97 -0.73; N 1.88 0.55 2.38; Si -1.77 -2.57 -0.54; Si 1.76 2.28 -1.35; N -1.01 3.19 -0.62; N 2.24 -2.20 1.32; Si 2.35 1.93 1.64; Si -0.04 3.37 0.77; Si -0.43 1.40 -3.15; N 0.37 -1.40 -3.27; Si -3.41 0.21 1.13"}, "hops": [{"top_eV": 2.08, "neighbours_at_the_top_Å": "H 1.93, H 2.22, H 2.28, N 2.60", "next_site_eV": 0.13, "neighbours_there_Å": "H 1.80, N 2.45, Si 2.71", "guest_moves_Å": 1.0, "film's_largest_move_Å": 2.7, "lesser_sites_passed": 3}, {"top_eV": 2.95, "neighbours_at_the_top_Å": "N 2.35, Si 2.46", "next_site_eV": 0.06, "neighbours_there_Å": "N 2.32, N 2.53, Si 2.62", "guest_moves_Å": 5.5, "film's_largest_move_Å": 2.5, "lesser_sites_passed": 6}, {"top_eV": 2.87, "neighbours_at_the_top_Å": "N 2.18, N 2.19, N 2.58", "next_site_eV": 1.27, "neighbours_there_Å": "N 2.17, N 2.29, N 2.60, Si 2.82", "guest_moves_Å": 5.2, "film's_largest_move_Å": 1.8, "lesser_sites_passed": 1}, {"top_eV": 2.15, "neighbours_at_the_top_Å": "N 2.35, N 2.55, Si 2.89", "next_site_eV": 1.19, "neighbours_there_Å": "N 2.15, N 2.41, N 2.44, Si 2.45", "guest_moves_Å": 1.5, "film's_largest_move_Å": 2.0, "lesser_sites_passed": 2}, {"top_eV": 3.56, "neighbours_at_the_top_Å": "N 2.34, N 2.41, Si 2.63, Si 3.06", "next_site_eV": 2.8, "neighbours_there_Å": "N 2.19, N 2.29, Si 2.50, N 2.60", "guest_moves_Å": 4.2, "film's_largest_move_Å": 1.2, "lesser_sites_passed": 3}, {"top_eV": 4.42, "neighbours_at_the_top_Å": "N 2.10, Si 2.44, N 2.48", "next_site_eV": 1.58, "neighbours_there_Å": "N 2.10, N 2.11, Si 2.54, Si 2.63", "guest_moves_Å": 2.2, "film's_largest_move_Å": 2.5, "lesser_sites_passed": 5}], "film's_bonds_changed_at_the_end": {"broken": {"Si–N": 3}, "made": {"Si–N": 2, "N–H": 1}}, "lasting_change_in_the_film_eV": 1.88}}}, "doubts": ["Some of these results are doubtful; see the notes after them."], "notes_on_the_results": {"doubts": ["In cell 1 a clearly lower chain also goes 10 Å, but was followed only as far as a shallow site, so the barrier may be too high.", "In cell 2 the guest leaves the film damaged, so a lower way probably exists, which may be a collective one."]}, "run_times": ["further relaxations at one charge, in r²SCAN at the searches' cutoff, in our DFT code, 2 runs (125 atoms): 1,186 to 3,450 s each on 8 vCPUs (AMD EPYC, Intel Xeon).", "a stretch of the search for hops, in r²SCAN at the searches' cutoff, in our DFT code, 8 runs (125 atoms): 7 to 7,676 s each on 16 vCPUs (AMD EPYC, Intel Xeon, Intel Xeon 6975P-C).", "searches for saddles and their ends with a learned potential, and not DFT, 4 runs (125 atoms): 320 to 375 s each on one shared H100.", "saddles from proposed paths, in r²SCAN at the searches' cutoff, in our DFT code, 2 runs (125 atoms): 9,363 to 11,989 s each on 8 vCPUs (Intel Xeon).", "single points in r²SCAN, with the search for lower states, in our DFT code, 8 runs (124 to 125 atoms): 68 to 626 s each on 8 vCPUs (AMD EPYC 9755).", "single points in r²SCAN, then r²SCAN+rVV10, then PBEsol, with the search for lower states, in our DFT code, 4 runs (125 atoms): 117 to 195 s each on 8 vCPUs (AMD EPYC 9755).", "single points in HSE06, then DD-PBE0, with the search for lower states, in our DFT code, 4 runs (125 atoms): 31 to 47 s each on one H100.", "relaxations of the film with the guest taken out, in r²SCAN at the searches' cutoff, in our DFT code, 2 runs (124 atoms): 276 to 291 s each on 4 vCPUs (AMD EPYC 9755).", "bands that could complete a lower chain, in r²SCAN at the searches' cutoff, in our DFT code (125 atoms): 60 s on one H100."]}